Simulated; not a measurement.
{"formula": "La4BiNS2", "space_group": "Cmcm", "property": "relaxed structure and formation energy", "method": {"name": "r²SCAN+rVV10", "program": "dft"}, "notes": ["A learned potential took the relaxation's first steps, and DFT finished it. No distortion of lower symmetry was looked for, except any that an order of spins or orbitals brings, so the crystal may be unstable against one.", "The values with spin–orbit coupling rest on a further run, with no atom moved. All the others leave it out.", "The hull is built from a list of measured and predicted phases of these elements, in the same method. Most of those were relaxed by a learned potential and then loosely by DFT, which in a few left the potential's cell as it was.", "Without spin–orbit coupling, which lowers free atoms of Tl, Pb, Bi and Po, the cohesive energy is too high.", "The states at the Fermi level are averaged over about 0.1 eV.", "A label such as La1 counts that element's sites, in the structure's order.", "Our list of phases has no other structure of this formula, so none was compared."], "structure": {"cell": {"a": 4.251, "b": 14.237, "c": 14.487}, "sites": [["La", "4a", 0, 0, 0], ["La", "4c", 0, 0.4234, 0.25], ["La", "8f", 0, 0.26, 0.6238], ["Bi", "4c", 0, 0.1049, 0.25], ["N", "4c", 0, 0.8366, 0.25], ["S", "8f", 0, 0.3692, 0.0547]], "relaxed_in": "r²SCAN+rVV10", "before_relaxation": {"source": "a calculated one from the Alexandria database", "space_group": "Cmcm", "cell": {"a": 4.258, "b": 14.318, "c": 14.569}, "sites": [["La", "4a", 0, 0, 0], ["La", "4c", 0, 0.4225, 0.25], ["La", "8f", 0, 0.2595, 0.6237], ["Bi", "4c", 0, 0.1048, 0.25], ["N", "4c", 0, 0.8358, 0.25], ["S", "8f", 0, 0.3694, 0.0546]]}}, "values": {"formation_energy_eV_per_atom": -1.907, "energy_above_hull_meV_per_atom": 86, "cohesive_energy_eV_per_atom": 5.71, "band_gap_eV": 0.0, "states_at_fermi_level_per_eV_per_atom": 0.45, "unenhanced_sommerfeld_coefficient_mJ_per_K2_per_mol_of_atoms": 1.07, "density_g_per_cm3": 6.38, "volume_Å3_per_atom": 27.4, "magnetic_order": "none", "formation_energy_with_spin_orbit_eV_per_atom": -1.904, "band_gap_with_spin_orbit_eV": 0.0, "states_at_fermi_level_with_spin_orbit_per_eV_per_atom": 0.46, "dimensions_of_bonding": 3, "is_polar": false, "nearest_neighbours_Å": {"La–N": 2.29, "La–S": 2.93, "La–Bi": 3.35}, "neighbours": {"La1": "4 S at 2.93 Å and 2 Bi at 3.92 Å [LaS₄ square]", "La2": "2 N at 2.46 Å (120° apart), 2 S at 2.93 Å, 2 Bi at 3.35 Å and 4 La at 3.83 Å", "La3": "1 N at 2.29 Å, 3 S (2 at 2.98 and 1 at 3.02 Å), 2 Bi at 3.40 Å and 3 La (1 at 3.66 and 2 at 3.83 Å)", "Bi": "8 La (2 at 3.35, 4 at 3.40 and 2 at 3.92 Å) [1 more La at 4.53 Å]", "N": "4 La (2 at 2.29 and 2 at 2.46 Å)", "S": "6 La (3 at 2.93, 2 at 2.98 and 1 at 3.02 Å)"}, "lowest_mixture_of_other_formulas": [{"formula": "LaS", "space_group": "Fm-3m", "share_of_atoms": 0.5, "formation_energy_eV_per_atom": -2.466, "structure_is_from": "the Materials Project"}, {"formula": "La2BiN", "space_group": "P4/nmm", "share_of_atoms": 0.5, "formation_energy_eV_per_atom": -1.521, "structure_is_from": "the Materials Project"}], "energy_above_that_mixture_meV_per_atom": 86}, "notes_on_the_results": {"notes": ["Through its 4 S, La1 shares edges with 4 La, and corners with 12 La (La–S–La 95 to 176°). Through its 2 N and 2 S, La2 shares edges with 4 La, and corners with 8 La (La–N/S–La 95 to 164°). Through its 1 N and 3 S, La3 shares edges with 5 La, and corners with 8 La (La–N/S–La 91 to 176°). That count leaves out Bi.", "The formation energy is relative to double hcp La, rhombohedral Bi, N₂ molecules and orthorhombic S₈.", "No lower state came from starting with parallel spins."], "on_the_method": {"known_error": "On compounds with a large volume per atom in our tests, it missed measured formation enthalpies by 0.06 eV per atom and volumes by 1.7% on average. Its competing phases and elements may have used any of our builds. Put on one zero, their energies agreed within 0.13 meV per atom in nine of ten, but about one magnetic run in fifty ended in another state."}}, "run_times": {"relaxation_and_ground_state": ["The learned potential PET-MAD, first guess at the structure, which DFT may not use (16 atoms): 11 s on 4 vCPUs (AMD EPYC).", "r²SCAN+rVV10 single point, 2 runs (16 atoms): 21 s (80 k-points, light settings) and 55 s (24 k-points, spin-polarised) on 4 vCPUs (Intel Xeon).", "r²SCAN+rVV10 single point, 3 runs (16 atoms): from 9 s (80 k-points, spin-polarised, light settings) to 14 s (240 k-points) on 16 vCPUs (AMD EPYC), summing to 33 s.", "r²SCAN+rVV10 relaxation (16 atoms, 96 k-points, 7 steps): 18 s on 16 vCPUs (AMD EPYC).", "r²SCAN+rVV10 single point with band energies (16 atoms, 96 k-points, bands at 130 k-points): 25 s on 16 vCPUs (AMD EPYC).", "r²SCAN+rVV10 single point with density of states (16 atoms, 40 k-points, 320-point k-mesh for the density of states): 32 s on 16 vCPUs (Intel Xeon).", "r²SCAN+rVV10+SOC single point with density of states (16 atoms, 40 k-points, 320-point k-mesh for the density of states): 80 s on 16 vCPUs (Intel Xeon).", "Together these used 56 vCPU-minutes."]}}